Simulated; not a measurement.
{"formula": "CaSc2MgZn4", "space_group": "R-3m", "property": "Bader charges", "method": {"name": "r²SCAN, with Bader's analysis of the density", "program": "our DFT code", "known_error": "In our tests on over 100 crystals, our DFT code's and VASP's mean charges of an element differed by 0.01 e in the median, and by about 0.3 e at most, in perchlorates, where our DFT code's match a calculation with all the electrons."}, "notes": ["Sites are numbered by element in the order of the structure's list, and are given only where an element's atoms differ by 0.05 e or more.", "A Bader charge is not an oxidation state: in a salt it's usually smaller, and in an alloy it also counts how the atoms share the space.", "Our own script averages the atoms' charges, and gives any maximum of the density on a bond between two like atoms of a non-metal or metalloid to those atoms.", "Electrons between the atoms, as in an electride, count as an atom's unless the density has a maximum there."], "structure": {"cell": {"a": 4.748, "c": 23.782}, "sites": [["Ca", "3a", 0, 0, 0], ["Sc", "6c", 0, 0, 0.2454], ["Mg", "3b", 0, 0, 0.5], ["Zn", "6c", 0, 0, 0.1255], ["Zn", "6c", 0, 0, 0.3818]], "relaxed_in": "r²SCAN", "starting_structure": "a calculated one from the Alexandria database"}, "values": {"mean_charges_e": {"Ca": 1.28, "Sc": 1.38, "Mg": 1.53, "Zn": -1.4}, "charges_of_unlike_sites_e": {"Zn1": -1.43, "Zn2": -1.36}, "mean_basin_volumes_Å3": {"Ca": 13.2, "Sc": 13.3, "Mg": 6.5, "Zn": 27.1}}, "ground_state": {"method": "r²SCAN", "program": "our DFT code", "energy_above_hull_meV_per_atom": 85, "magnetic_order": "none"}, "repeats": [{"of": "Bader's analysis", "report": ["The program critic2 divided VASP's r²SCAN density of our DFT code's structure among the atoms by Bader's method.", "Bader charges, in e, as each element's mean: Ca +1.28, Sc +1.37, Mg +1.49 and Zn −1.38.", "Where an element's atoms differ, their charges by site are: Zn1 −1.41 and Zn2 −1.35."]}], "run_times": {"this_property": ["Our DFT code, r²SCAN single point with Bader charges (8 atoms, 784 k-points): 37 s on 4 vCPUs (Intel Xeon)."]}}